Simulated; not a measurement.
{"step": "Ru(CH3C(O)CHC(CH2)O)* → Ru* + CH3C(O)CHC(CH2)O*", "face": "Ru(0001)", "about": "Part of a network of reactions for the thermal atomic layer deposition of Ru on itself. The slab was cut from the crystal at rev-vdW-DF2's lattice (a = 2.711, c = 4.276 Å), and is 6.4 Å thick, with its lowest 50% of atoms held. In rev-vdW-DF2's tests of this slab with Cl, CO and an adatom, a finer k-mesh than the energies' moved an energy of adsorption by up to 0.01 eV (0.5%), a wider cell (where the site was the same) by 0.01 eV (0.6%), and more held layers by 0.07 eV (3.3%), where the percentages are of those energies' mean size.", "method": "Plane-wave PAW DFT in our DFT code. rev-vdW-DF2 made the structures and vibrations, from starts that learned potentials proposed, and r²SCAN+rVV10, optB88-vdW and RPBE are single points on those structures. optB88-vdW is close kin to rev-vdW-DF2, so their agreement shows little, and RPBE has no dispersion, so it binds large fragments too weakly. A star marks what is adsorbed. Each fragment is alone in its cell on a clean face, where a film that grows is crowded and rough. Energies are electronic, with no zero-point energy unless they say so. The slab is Ru64, with its lowest 32 atoms held, in a cell of 1.02 nm² by 25 Å, with a dipole correction. Its k-mesh is 2×2 shifted for structures and 3×3 shifted for energies, which are extrapolated from a Gaussian smearing of 0.2 eV. Each energy had a search for lower electronic states. rev-vdW-DF2's also tested for a magnet, and the other methods have spin only where it found one. Wavenumbers are with the slab held still, so by the reduced mass the stretch of a bond to one of its atoms is too low, by up to about half where that atom is much the lighter. Reactants and products are each at their lowest found, and apart, from runs that aren't among those timed here. Atoms count as bonded within 1.22 times the sum of their covalent radii plus 0.1 Å, and hollows of different stacking aren't told apart.", "search": "The learned potential PET-MAD began 32 scans, and refined the lowest, which it also tried at 24 other places. Another learned potential climbed from 32 copies of the lowest tops. DFT tried 3 of the lowest paths, and a lower one may exist. Moves between sites and conformers are taken to be faster than the step. One calculator jumped between all these structures, which is the likely cause of any warning on its trajectory's energy.", "known_errors": ["Against 15 barriers of small molecules on Ru, Rh, Ir and NiAl, derived from measurements (three are those of functionals that match molecular beams, one of them RPBE), the mean absolute error was 0.41 eV (46% of the mean size) in rev-vdW-DF2, 0.50 (55%) in r²SCAN+rVV10, 0.35 (39%) in optB88-vdW and 0.16 (18%) in RPBE. On average rev-vdW-DF2 put the 7 from the gas 0.56 eV (77%) too low, the 5 splittings on the surface 0.29 eV (31%) too low and the 3 recombinations 0.28 eV (22%) too high. In rev-vdW-DF2, 29 differences between them of over 0.2 eV (0.87 on average) were 58% off, and 86% had the right sign. So rev-vdW-DF2 missed our pass mark (0.2 eV and 25%, with differences under 50% off and 85% right in sign). RPBE met it. Trends between faces are barely tested. No measured case had a halogen, a precursor or a large ligand, or was on Mo or a silicide.", "In all 26 whole reactions that were checked against tabulated enthalpies (of metal halides, carbonyls and RuO₄), all four methods put the way from the gaseous precursor to the film too far uphill, by a mean 1.6 to 1.9 eV a molecule (47% to 57% of the mean size). Their spread doesn't show this error, and how it's shared among the steps is unknown.", "A random 162 steps were searched again on PET-MAD alone, about three times as hard and from another seed. In rev-vdW-DF2 its top was over 0.1 eV lower (about 14% of a typical barrier) in 24, and that much higher in 11. Only 10 of the lower ones were converged saddles that lead to the products, and those were at most 0.5 eV lower.", "As a test of the program alone, VASP made r²SCAN+rVV10 single points on the same structures for 1099 steps of smaller fragments without spin. Its barriers differed from our DFT code's by a mean 0.004 eV (0.6% of their mean size), and by at most 0.03."], "outcome": "The top is a saddle that was converged on DFT's forces, with a negative curvature along its mode. DFT relaxations from its two sides gave the structures before and after it. Those could stop at 0.05 eV/Å, so either may be a shelf and no true minimum.", "top_above_the_reactants_eV": {"rev-vdW-DF2": 0.51, "r²SCAN+rVV10": 0.51, "optB88-vdW": 0.51, "RPBE": 0.55, "range": "0.04 eV, 8% of their mean size (0.00 eV without RPBE)"}, "reaction_energy_eV": {"rev-vdW-DF2": -0.05, "r²SCAN+rVV10": -0.1, "optB88-vdW": 0.04, "RPBE": 0.18, "range": "0.28 eV, of values near zero (0.14 eV without RPBE)", "signs": "differ"}, "rates": {"about": "By transition-state theory, at kT/h over the highest in free energy of the top and the two sides, with no tunnelling, diffusion or count of equivalent paths. Where two fragments meet, a constant is per site, and is to be multiplied by both coverages. The adsorbate's atoms vibrate harmonically on a rigid slab, with imaginary modes and those under 50 cm⁻¹ raised to that, which understates the entropy of what is loosely bound.", "°C": [200, 300, 400], "forward": {"rev-vdW-DF2_zero_point_change_to_the_top_eV": -0.01, "rev-vdW-DF2_prefactor_over_the_top_at_300_°C_per_s": "2.5e+12", "log10_rate_constant_per_s": {"rev-vdW-DF2": [7.1, 8.0, 8.7], "r²SCAN+rVV10": [7.1, 8.0, 8.7], "optB88-vdW": [7.1, 8.0, 8.7], "RPBE": [6.7, 7.7, 8.4], "range": [0.4, 0.3, 0.3], "range_without_RPBE": [0.0, 0.0, 0.0]}}, "backward": {"rev-vdW-DF2_zero_point_change_to_the_top_eV": 0.01, "rev-vdW-DF2_prefactor_over_the_top_at_300_°C_per_s": "1.6e+13", "log10_rate_constant_per_s": {"rev-vdW-DF2": [7.1, 8.2, 9.0], "r²SCAN+rVV10": [6.6, 7.8, 8.6], "optB88-vdW": [8.0, 9.0, 9.6], "RPBE": [9.2, 9.9, 10.4], "range": [2.6, 2.1, 1.8], "range_without_RPBE": [1.4, 1.2, 1.0]}}}, "in_rev-vdW-DF2": {"apart": {"Ru(CH3C(O)CHC(CH2)O)*": "Ru to 3 Ru; C to 1 Ru (×2); O to 1 Ru", "Ru*": "Ru to 3 Ru", "CH3C(O)CHC(CH2)O*": "C to 1 Ru (×2); O to 1 Ru (×2)"}, "along_the_path": {"before": {"eV_against_the_top_on_the_structures_mesh": -0.06, "parting_Ru1–O14_Å": 2.13, "bonded": "Ru to 3 Ru; C to 1 Ru (×2); O to 1 Ru"}, "top": {"eV_against_the_top_on_the_structures_mesh": 0.0, "parting_Ru1–O14_Å": 2.33, "bonded": "Ru to 3 Ru; C to 1 Ru (×2); O to 1 Ru"}, "after": {"eV_against_the_top_on_the_structures_mesh": -0.17, "parting_Ru1–O14_Å": 3.11, "bonded": "Ru to 3 Ru; C to 1 Ru (×2); O to 1 Ru (×2)"}}, "at_the_top": {"bonds_to_the_slab_Å": {"Ru1–Ru(s)": [2.34, 2.34, 2.5], "C2–Ru(s)": [2.18], "O6–Ru(s)": [2.06], "C7–Ru(s)": [2.25]}, "own_bonds_Å": {"C2–C5": 1.45, "C5–O6": 1.31, "C5–C7": 1.47, "C7–C9": 1.45, "C9–C10": 1.51, "Ru1–O14": 2.33, "C9–O14": 1.27}, "bader_charge_e": -0.76, "bader_charges_e": {"Ru1": 0.12, "C2": -0.17, "C5": 0.65, "O6": -1.06, "C7": -0.15, "C9": 0.81, "C10": -0.0, "O14": -1.12}, "work_function_eV": {"clean": 5.3, "with_it": 4.4}, "d_band_centre_of_the_bonded_atoms_when_clean_eV": -1.46, "largest_move_of_a_slab_atom_Å": 0.19, "wavenumbers_cm-1": "52i 78 82 99 116 128 142 175 210 227 265 340 368 385 405 500 522 613 642 688 818 890 910 912 964 981 1004 1167 1193 1304 1335 1387 1395 1401 1415 1461 2916 2976 2985 3000 3025 3065", "structure_Å": "Ru1 0.00 0.00 1.71; C2 3.74 -5.35 2.21; H3 4.63 -4.93 2.70; H4 3.50 -6.37 2.53; C5 2.57 -4.49 2.14; O6 1.38 -5.02 2.07; C7 2.77 -3.04 2.29; H8 3.79 -2.81 2.61; C9 1.82 -2.07 2.78; C10 2.40 -0.96 3.62; H11 3.34 -0.58 3.19; H12 1.70 -0.13 3.74; H13 2.63 -1.36 4.62; O14 0.56 -2.09 2.58; Ru(s) -1.53 -0.62 0.05; Ru(s) 1.47 -0.57 -0.01; Ru(s) 0.00 1.90 0.09; Ru(s) 4.07 -5.27 0.05; Ru(s) 1.32 -5.23 0.02; Ru(s) 2.73 -2.84 0.05"}}, "run_times": ["a search for a fragment's poses with the learned potential PET-MAD (78 atoms): 273 s on 16 vCPUs (AMD EPYC).", "a search for a step's saddles with the learned potential PET-MAD (78 atoms): 928 s on 16 vCPUs (AMD EPYC).", "rev-vdW-DF2 search for a saddle and its ends in our DFT code, with the learned potential PET-MAD choosing the steps (78 atoms): 1,091 s on 16 vCPUs (AMD EPYC).", "rev-vdW-DF2 relaxation of a slab in our DFT code (64 atoms): 29 s on 16 vCPUs (AMD EPYC).", "rev-vdW-DF2 single point on a slab in our DFT code, with a search for lower electronic states, 3 runs (64 to 78 atoms): 18 to 319 s each on 16 vCPUs (AMD EPYC).", "r²SCAN+rVV10 single point on a slab in our DFT code, with a search for lower electronic states, 2 runs (64 to 78 atoms): 115 to 197 s each on 16 vCPUs (AMD EPYC).", "optB88-vdW single point on a slab in our DFT code, with a search for lower electronic states, 2 runs (64 to 78 atoms): 35 to 72 s each on 16 vCPUs (AMD EPYC).", "RPBE single point on a slab in our DFT code, with a search for lower electronic states, 2 runs (64 to 78 atoms): 31 to 41 s each on 16 vCPUs (AMD EPYC).", "searches for saddles and their ends with a learned potential, and not DFT (78 atoms): 18 s on one shared H100.", "rev-vdW-DF2 force constants of an adsorbate by finite differences in our DFT code, 3 runs (78 atoms): 321 to 414 s each on 16 vCPUs (AMD EPYC)."]}